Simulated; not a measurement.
{"formula": "Mg2GaPN4", "space_group": "Pmn2_1", "property": "relaxed structure and formation energy", "method": {"name": "r²SCAN", "program": "dft", "known_error": "On compounds other than oxides and halides in our tests, it missed measured formation enthalpies by 0.06 eV per atom and volumes by 1.6% on average. Its competing phases and elements may have used one too. Put on one zero, their energies agreed within 0.13 meV per atom in nine of ten, but about one magnetic run in fifty ended in another state."}, "notes": ["A learned potential took the relaxation's first steps, and DFT finished it. No distortion of lower symmetry was looked for, except any that an order of spins or orbitals brings, so the crystal may be unstable against one.", "The hull is built from a list of measured and predicted phases of these elements, in the same method. Most of those were relaxed by a learned potential and then loosely by DFT, which in a few left the potential's cell as it was.", "A label such as N1 counts that element's sites, in the structure's order.", "Our list of phases has no other structure of this formula, so none was compared.", "The gap in r²SCAN is typically 20 to 30% too narrow, by our tests."], "structure": {"cell": {"a": 6.144, "b": 5.633, "c": 5.075}, "sites": [["Mg", "4b", 0.2479, 0.171, 0], ["Ga", "2a", 0, 0.3542, 0.4933], ["P", "2a", 0, 0.6644, 0.9904], ["N", "2a", 0, 0.3924, 0.1112], ["N", "2a", 0, 0.6553, 0.667], ["N", "4b", 0.2226, 0.8126, 0.089]], "relaxed_in": "r²SCAN", "before_relaxation": {"source": "a calculated one from the Alexandria database", "space_group": "Pmn2_1", "cell": {"a": 6.194, "b": 5.678, "c": 5.124}, "sites": [["Mg", "4b", 0.2479, 0.1714, 0], ["Ga", "2a", 0, 0.3548, 0.4938], ["P", "2a", 0, 0.6647, 0.9913], ["N", "2a", 0, 0.3932, 0.1117], ["N", "2a", 0, 0.6556, 0.6689], ["N", "4b", 0.2217, 0.8133, 0.0898]]}}, "values": {"formation_energy_eV_per_atom": -0.973, "energy_above_hull_meV_per_atom": 34, "cohesive_energy_eV_per_atom": 4.57, "band_gap_eV": 3.13, "gap_is_direct": true, "least_direct_gap_eV": 3.13, "density_g_per_cm3": 3.88, "volume_Å3_per_atom": 10.98, "magnetic_order": "none", "dimensions_of_bonding": 3, "is_polar": true, "nearest_neighbours_Å": {"P–N": 1.64, "Ga–N": 1.91, "Mg–N": 2.02}, "neighbours": {"Mg": "4 N at 2.02 to 2.10 Å [MgN₄ tetrahedron, angles 99 to 118°]", "Ga": "4 N (1 at 1.91, 1 at 1.95 and 2 at 2.01 Å) [GaN₄ tetrahedron, angles 107 to 116°]", "P": "4 N (1 at 1.64, 1 at 1.65 and 2 at 1.68 Å)", "N1": "1 P at 1.65 Å, 1 Ga at 1.95 Å and 2 Mg at 2.05 Å", "N2": "1 P at 1.64 Å, 1 Ga at 1.91 Å and 2 Mg at 2.02 Å", "N3": "1 P at 1.68 Å, 1 Ga at 2.01 Å and 2 Mg at 2.07 and 2.10 Å"}, "shortest_distances_of_other_pairs_Å": {"Mg–Mg": 3.05, "Mg–Ga": 3.09}, "lowest_mixture_of_other_formulas": [{"formula": "Mg2PN3", "space_group": "Cmc2_1", "share_of_atoms": 0.75, "formation_energy_eV_per_atom": -1.125, "structure_is_from": "the Materials Project"}, {"formula": "GaN", "space_group": "P6_3mc", "share_of_atoms": 0.25, "formation_energy_eV_per_atom": -0.653, "structure_is_from": "the Materials Project"}], "energy_above_that_mixture_meV_per_atom": 34}, "notes_on_the_results": {"notes": ["Through its 4 N, Mg shares corners with 4 Mg (Mg–N–Mg 96 to 100°), 4 Ga and 4 P. Through its 4 N, Ga shares corners with 8 Mg and 4 P. Through its 4 N, P shares corners with 8 Mg and 4 Ga.", "The formation energy is relative to hcp Mg, α-Ga, black P (measured enthalpies usually start from red P or else from white P, which lies higher) and N₂ molecules.", "No moments survive from a start with parallel spins.", "The band gap is direct, at Γ."]}, "run_times": {"relaxation_and_ground_state": ["r²SCAN single point, 2 runs (16 atoms): 14 s (54 k-points, spin-polarised) and 20 s (240 k-points) on 4 vCPUs (AMD EPYC).", "r²SCAN relaxation (16 atoms, 54 k-points, 5 steps): 15 s on 4 vCPUs (AMD EPYC).", "r²SCAN single point with band energies (16 atoms, 54 k-points, bands at 93 k-points): 8 s on 16 vCPUs (AMD EPYC).", "r²SCAN single point with band energies (16 atoms, 54 k-points, bands at 4 k-points): 6 s on 4 vCPUs (AMD EPYC).", "Together these used 5.8 vCPU-minutes."]}}